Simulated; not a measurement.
{"formula": "BaMgGa2", "space_group": "Pnma", "property": "orbital make-up of the electronic states", "method": {"name": "r²SCAN, with Löwdin's projections of the states", "program": "our DFT code", "known_error": "In our tests on 61 crystals, our DFT code and VASP agreed within 0.05 eV on a centre and 1 point on a share nine times in ten, but another choice of orbitals often changes a share by 10 to 60% of itself, and typically moves a centre by 0.1 eV, or by 0.3 for an early metal's d and 0.7 for a metal's p."}, "notes": ["Our DFT code projects the states on free atoms' orbitals, made orthogonal by Löwdin's method, and our own script averages over energy, so counts and shares are approximate.", "A shell's centre is the mean energy of the middle 80% of its filled states, over all its element's atoms, and its marks are the means around their 10% and 90% points. Its count includes its share of the bonds, so a formally empty shell has one too.", "Energies are from the Fermi level, and states are counted down to −17 eV. A shell may have gaps between its marks, so its centre is a mean and needn't be a level. Weight in a distant band can pull a mark far out, and the centre too.", "Densities of states are of both spins, and are converged to about 5%, except beside narrow peaks and in dips. Those at the Fermi level are averaged over about 0.1 eV, so beside a steep edge they take in its tail.", "The rest of the states lies in shells that aren't named, such as most elements' outer s, or in no orbital, as between the atoms. Most metals' empty p shells aren't projected on, so their neighbours' counts and shares take in part of that weight.", "The empty d shell of Ba is projected on for the shares, and not for the counts.", "The d shell of Ba is wide enough to take in part of the neighbours' states, so its weight at the Fermi level can be too high.", "These states are calculated without spin–orbit coupling, which would split Ba 5p."], "values": {"filled_shells": {"Ba 5p": {"electrons_per_atom": 6.0, "centre_eV": -13.54, "lower_mark_eV": -13.7, "upper_mark_eV": -13.1}, "Ga 4s": {"electrons_per_atom": 1.3, "centre_eV": -6.01, "lower_mark_eV": -7.9, "upper_mark_eV": -2.6}, "Ga 4p": {"electrons_per_atom": 2.9, "centre_eV": -1.8, "lower_mark_eV": -6.2, "upper_mark_eV": -0.3}}, "states_at_the_fermi_level_per_eV_per_atom": 0.56, "mean_states_per_eV_per_atom_in_ranges_from_the_fermi_level": {"−1.5 to 0 eV": 0.65, "−0.3 to 0 eV": 0.72, "0 to 0.3 eV": 0.47, "0 to 1.5 eV": 0.36}, "shares_at_the_fermi_level_percent": {"Ga 4p": 62, "Ba 5d": 27, "Ga 4s": 2, "the rest": 9}, "states_at_the_fermi_level_per_eV_per_atom_of_its_element": {"Ba 5d": 0.61, "Ga 4s": 0.024, "Ga 4p": 0.69}}, "structure": {"cell": {"a": 15.669, "b": 4.563, "c": 12.185}, "sites": [["Ba", "4c", 0.0604, 0.25, 0.2459], ["Ba", "4c", 0.2988, 0.25, 0.4811], ["Mg", "4c", 0.0579, 0.25, 0.5584], ["Mg", "4c", 0.3194, 0.25, 0.1792], ["Ga", "4c", 0.0202, 0.25, 0.9591], ["Ga", "4c", 0.1112, 0.25, 0.7848], ["Ga", "4c", 0.2725, 0.25, 0.7784], ["Ga", "4c", 0.3717, 0.25, 0.9526]], "relaxed_in": "r²SCAN", "starting_structure": "a calculated one from the Alexandria database"}, "ground_state": {"method": "r²SCAN", "program": "our DFT code", "energy_above_hull_meV_per_atom": 30, "magnetic_order": "none"}, "notes_on_the_results": {"notes": ["Within 1.5 eV of the Fermi level the density of states, per eV and atom and averaged over about 0.1 eV, is highest (0.83) at −0.50 eV. It stays above half of that from −1.68 to +0.42 eV, which reaches beyond those 1.5 eV. Within 1.5 eV of the Fermi level it is lowest (0.24) at +1.25 eV."]}, "run_times": {"this_property": ["Our DFT code, r²SCAN single point with density of states, 2 runs (32 atoms, 72 k-points, 450-point k-mesh for the density of states): 2.9 to 4.1 min each on 16 vCPUs.", "Of these, the runs added for the analysis of the shells (methods run: r²SCAN) used 46 vCPU-minutes.", "Of these, the runs added for the analysis of the Fermi level (methods run: r²SCAN) used 66 vCPU-minutes.", "A calculation may also rest on runs that weren't added for it."]}}